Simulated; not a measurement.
{"material": "ZrO2 with Y on 6.25% of the cation sites and V on 6.25% of the cation sites, stress-free", "wanted": "its permittivity, stiffness and piezoelectric constants", "series": ["ZrO2 with 2 Y on cation sites and 2 X on cation sites, in a cell of 32 formula units, stress-free: the element X changes", "Fluorite oxides with 2 Y on cation sites and 2 V on cation sites, in a cell of 32 formula units, stress-free: the host changes", "ZrO2 with 2 X on cation sites and 2 V on cation sites, in a cell of 32 formula units, stress-free: the element X changes", "ZrO2 with n Y on cation sites and n V on cation sites, in a cell of 32 formula units, stress-free: the number n changes"], "method": "Plane-wave PAW DFT in our DFT code, at 0 K, in a neutral periodic cell of 32 formula units, Zr28Y2V2O64, with a smooth cutoff centred at 570 eV (510 in HSE06). Structures were searched with the learned potential PET-MAD, and relaxed on the forces of r²SCAN+rVV10. The cations are in one fixed quasi-random arrangement. The search for the tetragonal phase leans against forms in which Hf and Zr lose their eighth bond, so such a form can lie lower. The cell's edges are relaxed and its angles held, but for the monoclinic one. Values in r²SCAN, PBEsol, LDA and HSE06 are each relaxed again in that functional, on its own lattice. Gaps are between the last filled and the first empty level on four k-points that include Γ, after a search for lower electronic states. Optical permittivities and Born charges are by perturbation theory, on k-points that our DFT code refines. The ions' harmonic response, the stiffness and the Berry phases are by finite differences on the k-point (¼, ¼, ¼), and in HSE06 on those four points.", "definitions": "Permittivities are relative and at fixed strain, stiffnesses are at fixed field, and piezoelectric constants are the proper ones. All are those of one domain, with no part from moving walls, hopping defects or a change of phase. Axes 1, 2 and 3 are x, y and z, which lie along or near each cell's a, b and c. In the polar phase a is the long axis, and c points along the polarisation as counted from the fluorite structure. The tetragonal phase has a cell like the fluorite's, and its fourfold axis is that of its largest shift, which is usually a. d33f is along c, with the plane across it clamped. A mean is a third of the trace. The effective polar frequency is that at which one vibration with all the Born charges' strength would give the ions' part of the permittivity. The shifts are means along axis 3, for a field or a strain along it, and linearity is tested only there. Coordinations are Hoppe's effective ones.", "known_errors": ["Mean errors of r²SCAN+rVV10 against measurements at room temperature, with marks that were set beforehand: monoclinic and polar fluorites' static permittivity, 17% on 4 values (mark 25%); bulk yttria-stabilised zirconia's static permittivity, 21% on 4 values (mark 20%) and 44% on 1 change with doping, which misses; doped tetragonal and cubic films' static permittivity, 41% on 6 values (mark 25%), which misses; yttria-stabilised zirconia's optical permittivity, 9% on 1 value (mark 10%).", "For HfO2 and its alloys alone, the sizes were off by these amounts: static permittivity −31 to +145% (8 values).", "For ZrO2 and its alloys alone, the sizes were off by these amounts: static permittivity −11 to +27% (6 values); optical permittivity +9% (1 value).", "Laboratories differ by up to about half on these permittivities. Stiffnesses, piezoelectric constants, strained films and uncompensated vacancies weren't checked against measurements.", "Against denser k-meshes, in one or two doped cells, the semilocal permittivities, stiffnesses and e33 moved by 0.2% at most, and the shears' e by under 2%, but the one k-point splits tetragonal HfO2's two equal principal values by up to 6%.", "In 16 polar cells VASP, along our DFT code's patterns of shifts, differed on average by 2.9% in the ions' part of ε33, 3.7% in e33 and 0.6% in C33.", "In 3 doped hafnias, the standard deviation between two or three quasi-random arrangements was 0 to 2% in the monoclinic phase's mean static permittivity, 1 to 5% in the polar one's, 18 to 39% in the tetragonal one's and 7 to 43% in e33.", "In 5 doped zirconias, the standard deviation between two or three quasi-random arrangements was 0 to 1% in the monoclinic phase's mean static permittivity, 1 to 10% in the polar one's, 2 to 7% in the tetragonal one's and 3 to 32% in e33."], "doubts": ["Some of these results are doubtful; see the notes after them."], "phases": {"polar orthorhombic (Pca2₁)": {"mean_static_permittivity": {"r²SCAN+rVV10": 39.9, "r²SCAN": 42.9, "PBEsol": 34.5, "LDA": 32.7, "HSE06": 42.4}, "static_permittivity_11_22_33": {"r²SCAN+rVV10": [25.0, 34.4, 60.2], "r²SCAN": [23.2, 37.1, 68.3], "PBEsol": [34.4, 31.7, 37.4], "LDA": [31.3, 30.0, 36.8], "HSE06": [22.2, 37.1, 67.9]}, "mean_optical_permittivity": {"r²SCAN+rVV10": 5.15, "r²SCAN": 5.1, "PBEsol": 5.65, "LDA": 5.68, "HSE06": 4.7}, "e33_C_per_m2": {"r²SCAN+rVV10": -2.98, "r²SCAN": -1.9, "PBEsol": -1.11, "LDA": -1.87, "HSE06": -0.67}, "e31_C_per_m2": {"r²SCAN+rVV10": -2.49, "r²SCAN": -1.53, "PBEsol": -1.46, "LDA": -1.36, "HSE06": -0.57}, "e32_C_per_m2": {"r²SCAN+rVV10": -4.36, "r²SCAN": -4.26, "PBEsol": -1.87, "LDA": -2.2, "HSE06": -3.71}, "e15_C_per_m2": {"r²SCAN+rVV10": -0.6, "r²SCAN": -0.52, "PBEsol": 0.44, "LDA": 0.26, "HSE06": -0.41}, "e24_C_per_m2": {"r²SCAN+rVV10": 1.12, "r²SCAN": 1.16, "PBEsol": 0.85, "LDA": 0.91, "HSE06": 1.17}, "d33_pm_per_V": {"r²SCAN+rVV10": -5.2, "r²SCAN": -1.7, "PBEsol": -0.6, "LDA": -3.3, "HSE06": 3.4}, "d31_pm_per_V": {"r²SCAN+rVV10": -2.5, "r²SCAN": 3.9, "PBEsol": -3.1, "LDA": -1.3, "HSE06": 15.9}, "d32_pm_per_V": {"r²SCAN+rVV10": -13.2, "r²SCAN": -17.2, "PBEsol": -3.9, "LDA": -4.5, "HSE06": -21.4}, "d15_pm_per_V": {"r²SCAN+rVV10": -15.5, "r²SCAN": -18.4, "PBEsol": 11.7, "LDA": 4.6, "HSE06": -21.8}, "d24_pm_per_V": {"r²SCAN+rVV10": 17.8, "r²SCAN": 19.3, "PBEsol": 12.6, "LDA": 12.9, "HSE06": 19.6}, "d33f_pm_per_V": {"r²SCAN+rVV10": -9.8, "r²SCAN": -6.28, "PBEsol": -3.18, "LDA": -5.31, "HSE06": -0.83}, "C11_C22_C33_GPa": {"r²SCAN+rVV10": [281, 334, 367], "r²SCAN": [261, 337, 376], "PBEsol": [301, 340, 349], "LDA": [334, 358, 360], "HSE06": [240, 354, 386]}, "C23_C13_C12_GPa": {"r²SCAN+rVV10": [114, 92, 104], "r²SCAN": [125, 90, 106], "PBEsol": [119, 97, 116], "LDA": [124, 111, 133], "HSE06": [135, 80, 107]}, "C44_C55_C66_GPa": {"r²SCAN+rVV10": [65, 45, 84], "r²SCAN": [62, 32, 73], "PBEsol": [67, 58, 71], "LDA": [71, 66, 93], "HSE06": [61, 22, 65]}, "Hill_bulk_and_shear_moduli_GPa": {"r²SCAN+rVV10": [176, 78], "r²SCAN": [177, 68], "PBEsol": [182, 79], "LDA": [198, 89], "HSE06": [174, 60]}, "gap_eV": {"r²SCAN+rVV10": 2.22, "r²SCAN": 2.32, "PBEsol": 1.81, "LDA": 1.76, "HSE06": 3.7}, "lattice_constants_A": {"r²SCAN+rVV10": [5.311, 5.065, 5.095], "r²SCAN": [5.334, 5.079, 5.108], "PBEsol": [5.287, 5.05, 5.084], "LDA": [5.234, 5.012, 5.044], "HSE06": [5.323, 5.065, 5.092]}, "what_explains_them_in_r²SCAN+rVV10": {"volume_per_cation_site_A3": 34.27, "density_g_per_cm3": 5.842, "by_element": {"Y": {"coordination": 6.7, "bond_A": 2.264, "bader_charge_e": 2.26, "mean_born_charge_e": 4.08, "shift_against_O_pm_per_MV_per_cm": 15.01, "shift_against_O_pm_per_percent_of_strain": -2.11}, "Zr": {"coordination": 6.4, "bond_A": 2.133, "bader_charge_e": 2.69, "mean_born_charge_e": 5.41, "shift_against_O_pm_per_MV_per_cm": 12.16, "shift_against_O_pm_per_percent_of_strain": -1.97}, "V": {"coordination": 4.6, "bond_A": 1.832, "bader_charge_e": 2.36, "mean_born_charge_e": 5.61, "shift_against_O_pm_per_MV_per_cm": 7.68, "shift_against_O_pm_per_percent_of_strain": -1.34}, "O": {"coordination": 3.1, "bond_A": 2.106, "bader_charge_e": -1.32, "mean_born_charge_e": -2.67}}, "largest_shear_stress_that_the_held_shape_leaves_GPa": 1.1, "anions'_mean_polar_shift_A": 0.217, "effective_polar_frequency_per_cm": 234, "ions'_part_of_the_permittivity_33": {"linear": 55.0, "between fields of ±1 MV/cm": 249.7}, "with_the_ions_clamped": {"e33_C_per_m2": 0.58, "C33_GPa": 431}, "ions'_part_of_e33_C_per_m2": {"linear": -3.56, "between strains of ±0.5%": -3.5}}}, "tetragonal (P4₂/nmc)": {"mean_static_permittivity": {"r²SCAN+rVV10": 36.7, "r²SCAN": 39.7, "PBEsol": 39.8, "LDA": 34.4, "HSE06": 38.4}, "static_permittivity's_principal_values": {"r²SCAN+rVV10": [22.9, 42.0, 45.4], "r²SCAN": [22.9, 45.8, 50.5], "PBEsol": [25.1, 44.3, 50.0], "LDA": [29.4, 30.3, 43.4], "HSE06": [23.7, 42.6, 48.8]}, "mean_optical_permittivity": {"r²SCAN+rVV10": 5.12, "r²SCAN": 5.08, "PBEsol": 5.6, "LDA": 5.64, "HSE06": 4.71}, "Hill_bulk_and_shear_moduli_GPa": {"r²SCAN+rVV10": [177, 53]}, "gap_eV": {"r²SCAN+rVV10": 2.82, "r²SCAN": 2.88, "PBEsol": 2.5, "LDA": 2.38, "HSE06": 4.27}, "lattice_constants_A": {"r²SCAN+rVV10": [5.196, 5.118, 5.089], "r²SCAN": [5.224, 5.127, 5.101], "PBEsol": [5.174, 5.108, 5.077], "LDA": [5.085, 5.089, 5.035], "HSE06": [5.205, 5.115, 5.086]}, "share_of_Hf_and_Zr_with_eight_bonds_of_those_that_vacancies_allow": {"r²SCAN+rVV10": 0.89, "r²SCAN": 0.82, "PBEsol": 0.89, "LDA": 1.0, "HSE06": 0.75}, "what_explains_them_in_r²SCAN+rVV10": {"volume_per_cation_site_A3": 33.83, "density_g_per_cm3": 5.917, "by_element": {"Y": {"coordination": 7.7, "bond_A": 2.313, "bader_charge_e": 2.27, "mean_born_charge_e": 4.06, "shift_against_O_pm_per_MV_per_cm": 1.12}, "Zr": {"coordination": 6.5, "bond_A": 2.146, "bader_charge_e": 2.7, "mean_born_charge_e": 5.46, "shift_against_O_pm_per_MV_per_cm": 1.68}, "V": {"coordination": 4.0, "bond_A": 1.744, "bader_charge_e": 2.32, "mean_born_charge_e": 4.84, "shift_against_O_pm_per_MV_per_cm": 0.36}, "O": {"coordination": 3.0, "bond_A": 2.1, "bader_charge_e": -1.32, "mean_born_charge_e": -2.67}}, "largest_shear_stress_that_the_held_shape_leaves_GPa": 0.4, "anions'_mean_tetragonal_shift_along_a_b_c_A": [0.26, 0.13, 0.02], "effective_polar_frequency_per_cm": 244, "ions'_part_of_the_permittivity_33": {"linear": 39.8, "between fields of ±1 MV/cm": 39.9}}}, "monoclinic (P2₁/c)": {"mean_static_permittivity": {"r²SCAN+rVV10": 21.5, "r²SCAN": 21.9, "PBEsol": 22.7, "LDA": 22.0, "HSE06": 21.2}, "static_permittivity's_principal_values": {"r²SCAN+rVV10": [16.8, 22.9, 25.0], "r²SCAN": [17.0, 23.0, 25.6], "PBEsol": [17.7, 23.9, 26.5], "LDA": [17.0, 23.4, 25.8], "HSE06": [16.5, 22.0, 25.0]}, "mean_optical_permittivity": {"r²SCAN+rVV10": 5.01, "r²SCAN": 4.97, "PBEsol": 5.48, "LDA": 5.52, "HSE06": 4.57}, "Hill_bulk_and_shear_moduli_GPa": {"r²SCAN+rVV10": [175, 77]}, "gap_eV": {"r²SCAN+rVV10": 2.2, "r²SCAN": 2.24, "PBEsol": 1.89, "LDA": 1.87, "HSE06": 3.57}, "lattice_constants_A": {"r²SCAN+rVV10": [5.353, 5.129, 5.197], "r²SCAN": [5.383, 5.149, 5.195], "PBEsol": [5.336, 5.121, 5.189], "LDA": [5.271, 5.074, 5.163], "HSE06": [5.371, 5.143, 5.173]}, "what_explains_them_in_r²SCAN+rVV10": {"angles_deg": [90.0, 90.0, 98.6], "volume_per_cation_site_A3": 35.27, "density_g_per_cm3": 5.677, "by_element": {"Y": {"coordination": 6.5, "bond_A": 2.254, "bader_charge_e": 2.24, "mean_born_charge_e": 4.02, "shift_against_O_pm_per_MV_per_cm": 0.54}, "Zr": {"coordination": 6.5, "bond_A": 2.135, "bader_charge_e": 2.68, "mean_born_charge_e": 5.34, "shift_against_O_pm_per_MV_per_cm": 0.63}, "V": {"coordination": 4.3, "bond_A": 1.817, "bader_charge_e": 2.36, "mean_born_charge_e": 5.54, "shift_against_O_pm_per_MV_per_cm": 0.84}, "O": {"coordination": 3.2, "bond_A": 2.106, "bader_charge_e": -1.32, "mean_born_charge_e": -2.63}}, "largest_shear_stress_that_the_held_shape_leaves_GPa": 2.0, "effective_polar_frequency_per_cm": 334, "ions'_part_of_the_permittivity_33": {"linear": 17.7, "between fields of ±1 MV/cm": 17.7}}}}, "changes": {"from": "ZrO2, stress-free", "the polar phase's mean static permittivity": {"r²SCAN+rVV10": 14.9, "r²SCAN": 17.1, "PBEsol": 8.1, "LDA": 8.2, "HSE06": 17.6, "methods_agree_on_the_sign": "yes"}, "the polar phase's e33, in C/m²": {"r²SCAN+rVV10": -1.32, "r²SCAN": -0.42, "PBEsol": 0.45, "LDA": -0.09, "HSE06": 0.74, "methods_agree_on_the_sign": "no"}, "the polar phase's d33 with its plane clamped, in pm/V": {"r²SCAN+rVV10": -5.37, "r²SCAN": -2.38, "PBEsol": 1.11, "LDA": -0.55, "HSE06": 2.73, "methods_agree_on_the_sign": "no"}, "the tetragonal phase's mean static permittivity": {"r²SCAN+rVV10": -12.0, "r²SCAN": -17.1, "PBEsol": -11.7, "LDA": -5.8, "HSE06": -13.9, "methods_agree_on_the_sign": "yes"}, "the monoclinic phase's mean static permittivity": {"r²SCAN+rVV10": 1.7, "r²SCAN": 1.8, "PBEsol": 2.1, "LDA": 2.5, "HSE06": 2.0, "methods_agree_on_the_sign": "yes"}}, "r²SCAN+rVV10_structure_of_the_polar_phase": {"cell_A": [[10.621, 0.0, 0.0], [0.0, 10.131, 0.0], [0.0, 0.0, 10.191]], "fractional_positions": {"Y": "0.9867 0.9908 0.9970; 0.4865 0.4947 0.5020", "Zr": "0.9847 0.9930 0.5004; 0.0167 0.7551 0.7463; 0.0118 0.7592 0.2526; 0.9870 0.4960 0.9945; 0.9876 0.4947 0.4978; 0.0093 0.2589 0.7455; 0.0135 0.2584 0.2494; 0.7636 0.9895 0.7518; 0.7656 0.9945 0.2491; 0.7372 0.7577 0.0063; 0.7313 0.7660 0.5024; 0.7627 0.4953 0.2471; 0.7379 0.2591 0.9955; 0.7373 0.2596 0.5012; 0.4870 0.9861 0.9956; 0.4872 0.0015 0.5052; 0.5001 0.7501 0.7431; 0.5134 0.7609 0.2511; 0.4888 0.4833 0.0139; 0.5095 0.2543 0.7572; 0.2604 0.9901 0.7510; 0.2556 0.9988 0.2421; 0.2368 0.7506 0.0019; 0.2390 0.7600 0.4961; 0.2666 0.4884 0.7588; 0.2620 0.4938 0.2562; 0.2290 0.2504 0.0029; 0.2351 0.2623 0.5060", "V": "0.7777 0.5005 0.7358; 0.5326 0.2466 0.2440", "O": "0.8582 0.8471 0.8689; 0.8851 0.8574 0.6234; 0.8611 0.8613 0.3756; 0.8776 0.8491 0.1279; 0.9346 0.5841 0.8110; 0.8181 0.5936 0.5884; 0.9251 0.5983 0.3293; 0.8214 0.5915 0.0723; 0.8438 0.3707 0.8568; 0.8924 0.3585 0.6145; 0.8550 0.3629 0.3691; 0.8954 0.3571 0.1135; 0.9162 0.1042 0.8222; 0.8168 0.0948 0.5762; 0.9297 0.0972 0.3308; 0.8169 0.0997 0.0842; 0.6090 0.8628 0.8727; 0.6330 0.9063 0.6227; 0.6111 0.8952 0.3744; 0.6358 0.8961 0.1210; 0.6934 0.6114 0.8197; 0.5767 0.6710 0.5814; 0.6755 0.6506 0.3361; 0.5769 0.6505 0.0846; 0.5945 0.3668 0.8921; 0.6579 0.3988 0.6446; 0.6017 0.3736 0.3634; 0.6475 0.3870 0.1253; 0.6656 0.1325 0.8457; 0.5708 0.1682 0.5786; 0.6812 0.1561 0.3265; 0.5693 0.1558 0.0975; 0.3597 0.8564 0.8741; 0.3876 0.8661 0.6232; 0.3610 0.8848 0.3730; 0.3900 0.8551 0.1213; 0.4364 0.5899 0.8378; 0.3224 0.6139 0.6023; 0.4161 0.6167 0.3320; 0.3220 0.5866 0.0791; 0.3556 0.3587 0.8935; 0.3836 0.3562 0.6420; 0.3400 0.3817 0.3953; 0.4097 0.3511 0.1567; 0.4250 0.0905 0.8282; 0.3232 0.0982 0.5779; 0.4411 0.1337 0.3229; 0.3260 0.0896 0.0724; 0.1177 0.8818 0.8673; 0.1380 0.8915 0.6204; 0.1090 0.8946 0.3725; 0.1418 0.8822 0.1272; 0.1741 0.6443 0.8367; 0.0696 0.6601 0.5716; 0.1742 0.6561 0.3310; 0.0681 0.6537 0.0792; 0.1049 0.3808 0.8775; 0.1374 0.3981 0.6277; 0.1026 0.3906 0.3749; 0.1438 0.3913 0.1256; 0.1715 0.1482 0.8330; 0.0695 0.1552 0.5799; 0.1850 0.1576 0.3330; 0.0825 0.1495 0.0963"}}, "notes_on_the_results": {"doubts": ["In r²SCAN and HSE06 the polar cell lies 29 to 34% of the way from the pure phase to the tetragonal phase, so its piezoelectric constants can be far from an undistorted one's.", "The polar phase's softest strain has a modulus of 41 GPa in r²SCAN+rVV10, 29 GPa in r²SCAN, 51 GPa in PBEsol, 65 GPa in LDA and 18 GPa in HSE06, so the constants d that involve it are uncertain.", "The polar phase's ions don't respond linearly to fields of ±1 MV/cm in r²SCAN+rVV10, so its linear values may hold only for much smaller ones.", "The methods disagree widely on the polar phase's e33, in C/m²: from -2.98 to -0.67.", "In HSE06 the tetragonal cell has distorted with the cell's own period, and only 75% of the Hf and Zr that could have eight bonds keep them. That can halve its permittivity. The other methods are in a less distorted form."]}, "run_times": ["one phase's search with PET-MAD, and its r²SCAN+rVV10 relaxations in our DFT code, 6 runs (96 atoms): 267 to 975 s each on 8 vCPUs (AMD EPYC, Intel Xeon).", "r²SCAN+rVV10 relaxations and responses to fields and strains, for 3 phases, in our DFT code (96 atoms): 5,319 s on 16 vCPUs (Intel Xeon).", "the phases relaxed again in r²SCAN, in our DFT code, with steps from PET-MAD (96 atoms): 196 s on 8 vCPUs (Intel Xeon).", "r²SCAN relaxations and responses to fields and strains, for 3 phases, in our DFT code (96 atoms): 2,285 s on 16 vCPUs (Intel Xeon).", "the phases relaxed again in PBEsol, in our DFT code, with steps from PET-MAD (96 atoms): 138 s on 8 vCPUs (AMD EPYC).", "PBEsol relaxations and responses to fields and strains, for 3 phases, in our DFT code (96 atoms): 1,497 s on 16 vCPUs (AMD EPYC).", "the phases relaxed again in LDA, in our DFT code, with steps from PET-MAD (96 atoms): 281 s on 8 vCPUs (AMD EPYC).", "LDA relaxations and responses to fields and strains, for 3 phases, in our DFT code (96 atoms): 5,379 s on 16 vCPUs (Intel Xeon).", "HSE06 relaxations and responses to fields and strains, for 3 phases, in our DFT code (96 atoms): 385 s on one H100."]}